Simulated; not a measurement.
{"formula": "Ba2CdReO6", "space_group": "Fm-3m", "property": "infrared spectrum", "method": {"name": "PBEsol+U (U = 2.5 eV on Re), from the harmonic vibrations at Γ and the Born charges", "program": "dft", "known_error": "In our tests of r²SCAN on 200 measured infrared and Raman lines of 41 crystals, half of the frequencies were within 1.6% and nine in ten within 7%, soft ones worst, but no intensity was compared with a measurement; none of those tests was on a magnet or was in PBEsol+U."}, "notes": ["By symmetry, the optical modes are A1g + Eg + 2T2g, seen in Raman spectra alone; 4T1u, seen in infrared spectra alone; and T1g + T2u, seen in neither.", "Only a few kinds of bond are examined in naming a mode's motion, so it may also stretch others.", "The magnetic order has less symmetry than the atoms, and the modes are averaged over its domains, so any splitting that it causes is left out.", "The lines are at their harmonic, transverse frequencies, and a negative one is imaginary. Stability away from Γ wasn't calculated. Intensities are areas, averaged over directions and for a mole of the formula as it's written. A relative one has the largest as 100, and is null where symmetry forbids the line. Only the main shares of the kinetic energy are given.", "The values leave out spin–orbit coupling.", "The remaining notes are on the crystal's structure and ground state.", "The magnetic orders were compared without spin–orbit coupling, which is strong on Re, and can change which is lowest.", "r²SCAN can choose the wrong magnetic order, or give one to a crystal that really has none."], "caution": "The crystal's structure or ground state is in some doubt; see the notes after the results.", "structure": {"cell": {"a": 8.34}, "sites": [["Ba", "8c", 0.25, 0.25, 0.25], ["Cd", "4a", 0, 0, 0], ["Re", "4b", 0.5, 0.5, 0.5], ["O", "24e", 0.2703, 0, 0]], "relaxed_in": "r²SCAN", "starting_structure": "a calculated one from the Materials Project"}, "values": {"infrared_active_lines": 4, "strongest_line_cm-1": null, "as_calculated_for_the_unstable_structure": {"strongest_line_cm-1": 610, "its_intensity_km_per_mol": 5402, "total_intensity_km_per_mol": 10306, "highest_polar_longitudinal_frequency_cm-1": 669, "lines": [{"frequency_cm-1": -90, "symmetry": "T1g", "relative_intensity": null, "raman_active": false, "kinetic_energy": "O 100%", "motion": "turns ReO₆ groups"}, {"frequency_cm-1": 89, "symmetry": "T1u", "relative_intensity": 19, "raman_active": false, "kinetic_energy": "Ba 57%, Re 20%, O 18%"}, {"frequency_cm-1": 92, "symmetry": "T2g", "relative_intensity": null, "raman_active": true, "kinetic_energy": "Ba 100%"}, {"frequency_cm-1": 161, "symmetry": "T1u", "relative_intensity": 24, "raman_active": false, "kinetic_energy": "Cd 73%, O 21%"}, {"frequency_cm-1": 189, "symmetry": "T2u", "relative_intensity": null, "raman_active": false, "kinetic_energy": "O 100%", "motion": "bends ReO₆ groups"}, {"frequency_cm-1": 286, "symmetry": "T1u", "relative_intensity": 47, "raman_active": false, "kinetic_energy": "O 52%, Re 43%", "motion": "bends ReO₆ groups"}, {"frequency_cm-1": 360, "symmetry": "T2g", "relative_intensity": null, "raman_active": true, "kinetic_energy": "O 100%", "motion": "bends ReO₆ groups"}, {"frequency_cm-1": 393, "symmetry": "Eg", "relative_intensity": null, "raman_active": true, "kinetic_energy": "O 100%", "motion": "stretches Re–O antisymmetrically"}, {"frequency_cm-1": 610, "symmetry": "T1u", "relative_intensity": 100, "raman_active": false, "kinetic_energy": "O 95%", "motion": "stretches Re–O antisymmetrically"}, {"frequency_cm-1": 815, "symmetry": "A1g", "relative_intensity": null, "raman_active": true, "kinetic_energy": "O 100%", "motion": "stretches Re–O symmetrically"}]}}, "ground_state": {"method": "r²SCAN", "program": "dft", "energy_above_hull_meV_per_atom": 0, "magnetic_order": "ferromagnetic"}, "notes_on_the_results": {"notes": ["In r²SCAN the gap is under 0.3 eV, so the crystal was relaxed again in PBEsol+U, with a U of 2.5 eV on Re. These results are for that crystal, and the structure that is given is the one from which it began. The new cell is 1.7% smaller, and its gap on the k-mesh is 0.40 eV.", "No line or strength counts as a value, since the structure is unstable.", "The Born charges, as means over directions and each element's atoms, are 2.84 for Ba, 3.19 for Cd, 6.81 for Re and −2.61 for O. A line's dipole needn't follow from the mean Born charges, since their principal values run from −4.26 to −1.79 for O. A flat surface's strongest phonon polariton, at which the permittivity is −1, lies at 663 cm⁻¹.", "An imaginary frequency means that in PBEsol+U the crystal would distort along that vibration. Moving the atoms along the vibration at 90i cm⁻¹ would lower the space group to I4/m, R-3 or C2/m, or further, depending on how its components are combined.", "The remaining notes are on the crystal's structure and ground state.", "A distortion to a lower symmetry strains the crystal by up to 0.4% and shifts atoms by up to 0.02 Å, which is averaged out in the structure that is given.", "Without a U, the gap in r²SCAN of a compound with moments on an open d shell can be several times too narrow."]}, "run_times": {"this_property": ["PBEsol+U single point, 5 runs (10 atoms, spin-polarised): from 7 s (50 k-points, light settings) to 15 s (400 k-points) on 4 vCPUs (AMD EPYC), summing to 47 s.", "PBEsol+U search for the lowest filling of the orbitals, 2 runs (10 atoms, 16 k-points, spin-polarised, light settings): 4 to 27 s each on 4 vCPUs (AMD EPYC).", "PBEsol+U relaxation (10 atoms, 5×5×5 k-mesh, spin-polarised, 7 steps): 25 s on 4 vCPUs (AMD EPYC).", "PBEsol+U relaxation (10 atoms, 7×7×7 k-mesh, spin-polarised, 2 steps): 8 s on 16 vCPUs (AMD EPYC).", "PBEsol+U single point with band energies (10 atoms, 7×7×7 k-mesh, bands at 104 k-points, spin-polarised): 11 s on 16 vCPUs (AMD EPYC).", "PBEsol+U single point with band energies (10 atoms, 7×7×7 k-mesh, bands at 23 k-points, spin-polarised): 18 s on 4 vCPUs (AMD EPYC).", "PBEsol+U DFPT Γ-point phonons, permittivity and Born charges with their ground state (10 atoms, 7×7×7 k-mesh, further k-points of its own for the field's response, spin-polarised): 82 s on 16 vCPUs (AMD EPYC).", "Together these used 35 vCPU-minutes."]}}